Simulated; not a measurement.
{"formula": "Ni(N2H5)2(SO4)2", "space_group": "P-1", "property": "effective masses", "method": {"name": "r²SCAN+U+rVV10 without spin–orbit coupling or phonons, as the bare bands' conductivity masses, averaged over each edge's carriers at 300 K", "program": "The DFT code and BoltzTraP2 26.3.1"}, "notes": ["A carrier's mass is the harmonic mean over directions.", "The distance to the next band is the least at one k-point, among the states within 0.1 eV of the edge.", "The moments are held in their order, which a real crystal may have lost at 300 K. Another order, even of nearly the same energy, can halve or double a heavy mass.", "Values are capped at 50 mₑ. A heavier mass is only rough, and the interpolation's noise can make it far too light.", "These masses can depend strongly on the U, and with the same U two codes differed by a quarter in one of our tests. Real carriers in such a crystal may hop as small polarons, which are left out.", "The remaining notes are on the crystal's structure and ground state.", "In our tests on oxides of divalent Mn or Ni, the gap in r²SCAN with a U was mostly too narrow, by up to 1.8 eV.", "r²SCAN+U+rVV10 can choose the wrong magnetic order, or give one to a crystal that really has none."], "caution": "Some of these results are doubtful; see the notes after them.", "structure": {"cell": {"a": 5.234, "b": 5.774, "c": 7.217, "alpha": 89.65, "beta": 105.53, "gamma": 99.59}, "sites": [["Ni", "1a", 0, 0, 0], ["N", "2i", 0.0721, 0.8394, 0.2624], ["N", "2i", 0.2286, 0.6535, 0.2815], ["H", "2i", 0.1093, 0.2366, 0.7182], ["H", "2i", 0.1668, 0.951, 0.3788], ["H", "2i", 0.1166, 0.5112, 0.1932], ["H", "2i", 0.2766, 0.6019, 0.4238], ["H", "2i", 0.402, 0.7144, 0.2437], ["S", "2i", 0.3667, 0.7608, 0.7884], ["O", "2i", 0.1487, 0.7374, 0.8903], ["O", "2i", 0.3143, 0.5457, 0.6632], ["O", "2i", 0.359, 0.97, 0.6713], ["O", "2i", 0.3709, 0.226, 0.0658]], "relaxed_in": "r²SCAN+U+rVV10 (U = 2.4 eV on Ni)", "starting_structure": "a measured one from the Crystallography Open Database"}, "values": {"electron_mass_mₑ": "over 50", "electron_masses_by_direction_mₑ": {"at 9° from the normal to the bc plane": 35, "at 13° from [011]": "over 50", "at 5° from [01−1]": "over 50"}, "electron_density_of_states_mass_mₑ": 17, "effective_density_of_conduction_states_at_300_K_per_cm3": 1.8e+21, "distance_to_the_next_conduction_band_of_its_spin_eV": 0.19, "hole_mass_mₑ": 5.2, "hole_masses_by_direction_mₑ": {"at 3° from [101]": 1.9, "at 21° from b": 27, "at 22° from [11−1]": 44}, "hole_density_of_states_mass_mₑ": 7.2, "effective_density_of_valence_states_at_300_K_per_cm3": 4.9e+20, "distance_to_the_next_valence_band_of_its_spin_eV": 0.28}, "ground_state": {"method": "r²SCAN+U+rVV10", "program": "dft", "energy_above_hull_meV_per_atom": 85, "magnetic_order": "antiferromagnetic"}, "notes_on_the_results": {"notes": ["Electrons: 34.9 mₑ at 9° from the normal to the bc plane, 140 at 13° from [011] and 320 at 5° from [01−1], with a harmonic mean of 78. Their density-of-states mass, with all bands and valleys, is 17.1 mₑ. At the edge's own wavevector, the next band of its spin lies 0.26 eV higher. Among the states within 0.1 eV of the edge, that vertical distance falls to about 0.19 eV.", "The magnetic cell is twice as large as the crystal's primitive cell. That folds the bands, so the next band can be the same one, brought from another wavevector.", "The remaining notes are on the crystal's structure and ground state.", "One compound that might be among its lowest competing phases, Ni₉S₈ (from the Materials Project, space group C222, with 34 atoms in its primitive cell), went uncalculated, so the energy above the hull may be too low."], "on_the_method": {"known_error": "We have no test on magnets or on bands as narrow as its electrons' and holes', whose masses depend strongly on the functional and the U, and whose real carriers often hop as small polarons."}}, "run_times": {"this_property": ["r²SCAN+U+rVV10 single point with band energies, 4 runs (50 atoms, 112 k-points, spin-polarised): from 64 s (bands at 76 k-points) to 2.2 min (bands at 320 k-points) on 16 vCPUs (AMD EPYC), summing to 7.4 min.", "BoltzTraP2, band interpolation and Boltzmann transport (50 atoms, 10 bands, 346 irreducible k-points): 4 s on 4 vCPUs (AMD EPYC).", "Together these used 2.0 vCPU-hours."]}}